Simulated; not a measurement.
{"formula": "Ga4VO8", "space_group": "C2/m", "property": "band gap and magnetic moments under pressure", "method": {"name": "r²SCAN+U (U = 1 eV on V), from cells of slightly less and more volume with the shape and atoms relaxed, at 0 K", "program": "dft", "known_error": "In our tests of r²SCAN on nine mostly stiff crystals without moments, the gap's dE/d ln V was on average 1.0 eV from the measured one and its dE/dP 7 meV per GPa, though a soft crystal's error per GPa can be many times that, and those tests say nothing of a magnet's slopes."}, "notes": ["The remaining notes are on the crystal's structure and ground state.", "r²SCAN+U can choose the wrong magnetic order, or give one to a crystal that really has none.", "A U can give moments to a compound with one d electron that really has none, as it does the metal SrVO₃, and VO₂, whose ions really pair."], "caution": "Some of these results are doubtful; see the notes after them.", "structure": {"cell": {"a": 12.226, "b": 3.028, "c": 9.444, "beta": 125.07}, "sites": [["Ga", "4i", 0.24, 0, 0.6359], ["Ga", "4i", 0.4603, 0, 0.282], ["V", "2a", 0, 0, 0], ["O", "4i", 0.1094, 0, 0.6906], ["O", "4i", 0.1638, 0, 0.2164], ["O", "4i", 0.3551, 0, 0.5418], ["O", "4i", 0.4429, 0, 0.0769]], "relaxed_in": "r²SCAN+U (U = 1 eV on V)", "starting_structure": "a calculated one, made by putting other elements into a structure from the Materials Project or the Crystallography Open Database and relaxing it with the learned potential PET-OMat"}, "values": {"gap_slope_with_pressure_meV_per_GPa": 3.4, "gap_slope_with_log_volume_eV": -0.56, "least_direct_gap_slope_with_log_volume_eV": -0.67, "log_moment_slope_with_log_volume": 0.34, "hydrostatic_bulk_modulus_GPa": 166}, "ground_state": {"method": "r²SCAN+U", "program": "dft", "energy_above_hull_meV_per_atom": 0, "band_gap_eV": 1.51, "magnetic_order": "ferromagnetic", "kind_of_order_is_decided_in_this_method": false}, "notes_on_the_results": {"notes": ["With 2% less and more volume (steps of 0.02 in ln V), and the shape and atoms relaxed, in the same magnetic order, the pressure changes by +3.39 and −3.25 GPa, which is a bulk modulus of 166 GPa. Each 1% of volume changes a by 0.56%, b by 0.17% and c by 0.20%, and the angles too.", "The r²SCAN+U gap changes by +10 meV when squeezed and by −13 meV when stretched, so dE/d ln V is −0.56 eV and dE/dP is 3.4 meV per GPa.", "The least direct gap changes by +12 meV when squeezed and by −14 meV when stretched, so its dE/d ln V is −0.67 eV and its dE/dP is 4.0 meV per GPa.", "The integral of the spin density's size, which is 0.09 μB per atom, changes by −0.64% when squeezed and by +0.72% when stretched, so d ln m/d ln V is 0.34. The net moment doesn't change.", "A slope of under 1 eV in the volume is within the method's error, so even its sign is unsure.", "The remaining notes are on the crystal's structure and ground state.", "The magnetic order is undecided, since the lowest states are too close to rank with confidence."]}, "run_times": {"this_property": ["r²SCAN+U relaxation in a fixed cell, 7 runs (13 atoms, 300 k-points, spin-polarised): from 36 s (2 steps) to 4.6 min (7 steps) on 16 vCPUs, summing to 12 min.", "r²SCAN+U single point with band energies, 3 runs (13 atoms, 300 k-points, bands at 69 k-points, spin-polarised): 13 to 28 s each on 16 vCPUs, summing to 56 s.", "Together these used 3.6 vCPU-hours."]}}